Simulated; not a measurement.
{"formula": "Mo0.476Nb0.524Si2", "space_group": "P6_222", "property": "random alloy", "of": {"alloy": "Mo1-xNbxSi2", "x": 0.524}, "method": {"name": "r²SCAN on a special quasirandom cell of 63 atoms, at 0 K and without the entropy of mixing", "program": "The DFT code, and icet 4.0 for the arrangement", "known_error": "We have no test on such alloys, and in our tests on eight alloys of two metals, the mixing energy missed the measured or fitted one by 17 meV per atom on average, and by 48 in Cu–Au."}, "notes": ["The distances are means over each shared site's 10 nearest atoms.", "The formation energy is relative to bcc Mo, bcc Nb and diamond Si.", "Our list of phases has no other structure of this formula, so none was compared."], "caution": "Some of these results are doubtful; see the notes after them.", "structure": {"cell": {"a": 4.707, "c": 6.539}, "sites": [[{"Mo": 0.476, "Nb": 0.524}, "3c", 0.5, 0, 0], ["Si", "6i", 0.1606, 0.3212, 0]], "relaxed_in": "r²SCAN", "starting_structure": "one between the relaxed MoSi2 and NbSi2, both begun in the structure of MoSi2, which is a calculated one from the Materials Project"}, "values": {"mixing_energy_meV_per_atom": 9.5, "interaction_parameter_eV_per_shared_site": 0.114, "formation_energy_eV_per_atom": -0.481, "net_spin_moment_μB_per_atom": 0.0, "density_g_per_cm3": 5.98, "volume_Å3_per_atom": 13.94, "volume_above_vegards_law_percent": -0.1, "mean_nearest_neighbour_distances_Å": {"Mo–Si": 2.65, "Nb–Si": 2.67}}, "ground_state": {"method": "r²SCAN", "program": "dft", "energy_above_hull_meV_per_atom": 24}, "notes_on_the_results": {"notes": ["The cell has no gap in r²SCAN, so HSE06 wasn't run.", "Among measured and predicted phases the hull is of NbSi2 (P6_422) and MoSi2 (I4/mmm), and lies 15 meV per atom below the end members in this structure, from which the mixing energy is taken.", "The mixing energy takes the end members on the cell's own k-points, and would be 9.5 meV per atom with them on their usual meshes. In our tests on small cells of metals, the k-points left errors of up to 4 meV per atom in the mixing energy.", "Neither end member was found to have moments, and the cell was started with parallel spins on Nb. Another cell, which was started without spin, gave a mixing energy of 9.5 meV per atom, at x = 0.524. No other start was tried, so a lower state may exist.", "The cell ended with next to no moment.", "The structure is the supercell's average, in MoSi2's symmetry, and the atoms lie up to 0.05 Å from its sites. A learned potential took the relaxation's first steps, and DFT finished it."]}, "run_times": {"this_property": ["r²SCAN single point, 9 runs (9 atoms): from 3 s (384 k-points, light settings) to 60 s (784 k-points) on 4 vCPUs, summing to 2.7 min.", "r²SCAN single point, 2 runs (63 atoms, 112 k-points): 2.1 to 5.2 min each on 16 vCPUs.", "r²SCAN relaxation, 2 runs (9 atoms, 5 steps): 12 s (384 k-points) and 14 s (245 k-points) on 4 vCPUs (AMD EPYC).", "r²SCAN relaxation, 3 runs (63 atoms, 45 k-points): from 2.0 min (6 steps) to 9.2 min (spin-polarised, 5 steps) on 16 vCPUs, summing to 15 min.", "r²SCAN single point with band energies, 3 runs (9 atoms): from 5 s (245 k-points, bands at 11 k-points) to 19 s (384 k-points, bands at 152 k-points) on 4 vCPUs (AMD EPYC), summing to 33 s.", "The learned potential PET-MAD, first guess at the structure, which DFT may not use (9 atoms): 14 s on 4 vCPUs (AMD EPYC).", "The learned potential PET-OMat, relaxations of the shaken end members, with the choice of their supercell (63 atoms): 14 s on 4 vCPUs (AMD EPYC).", "icet and the learned potential PET-OMat, search for a special quasirandom structure, and its relaxation to start DFT from (63 atoms): 17 s on 4 vCPUs (AMD EPYC).", "Together these used 6.2 vCPU-hours.", "Its runs, timed or not, include those on its pure end members."]}}